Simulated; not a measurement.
{"formula": "TbB4", "space_group": "P4/mbm", "property": "relaxed structure and ground state", "method": {"name": "SCAN", "program": "VASP 6.6.1", "in_general": "The crystal is relaxed with density functional theory in VASP, a plane-wave PAW code, using SCAN, a meta-GGA functional, with spin. DFT starts from a learned potential's guess (PET-MAD or PET-OMat) where that lies near the starting structure, and from the starting structure too where the guess goes far. A few collinear magnetic orders are tried wherever a moment survives, and the relaxation keeps the starting symmetry unless such an order lowers it. All this is at 0 K, for perfectly ordered crystals, without zero-point energy, spin–orbit coupling, a Hubbard U or long-range dispersion forces. VASP gives the energies, forces and stresses, and our own optimiser moves the atoms and the cell, with the stress corrected for the finite cutoff.", "caveats": ["Holding 4f in the core can leave false steps in formation energy against La and Lu, which keep it in the valence. We haven't measured them in SCAN. A frozen 4f shell overstates the lanthanides' contraction. In our r²SCAN tests against measured cells, insulators' volumes were typically 2% too large with Pr or Nd and 1 to 2% too small with Dy to Tm, against 0.5% too large with Y, La or Lu.", "Our PAW files hold the 4f electrons of Tb in the core, as those of a trivalent ion, so its 4f moments and levels are left out unless a method treats that shell by name."]}, "notes": ["Tb is calculated as trivalent, with its 4f electrons held in the core, so their moment and levels are left out.", "Holding 4f in the core can leave false steps in formation energy against La and Lu, which keep it in the valence. We haven't measured them in SCAN. A frozen 4f shell overstates the lanthanides' contraction. In our r²SCAN tests against measured cells, insulators' volumes were typically 2% too large with Pr or Nd and 1 to 2% too small with Dy to Tm, against 0.5% too large with Y, La or Lu."], "values": {"volume_Å3_per_atom": 10.05, "density_g_per_cm3": 6.68, "formation_energy_eV_per_atom": -0.639, "band_gap_eV": 0.0, "magnetic_order_without_4f_moments": "none"}, "structure": {"cell": {"a": 7.078, "c": 4.014}, "sites": [["Tb", "4g", 0.1819, 0.6819, 0], ["B", "4e", 0, 0, 0.2031], ["B", "4h", 0.4128, 0.9128, 0.5], ["B", "8j", 0.0385, 0.1758, 0.5]], "relaxed_in": "SCAN", "starting_structure": "a measured one from the Crystallography Open Database", "before_relaxation": {"space_group": "P4/mbm", "cell": {"a": 7.12, "c": 4.031}, "sites": [["Tb", "4g", 0.183, 0.683, 0], ["B", "4e", 0, 0, 0.207], ["B", "4h", 0.418, 0.918, 0.5], ["B", "8j", 0.044, 0.176, 0.5]]}}, "measured": ["Measured at an unlisted temperature: a = 7.120 Å and c = 4.031 Å (Elf et al., Solid State Communications, 1981; COD 1511519). The relaxed volume is 1.6% smaller. In the measured cell, the relaxed fractional coordinates put every atom within 0.06 Å of its measured place."], "notes_on_the_results": {"notes": ["Relaxed TbB₄: space group P4/mbm, 20 atoms in the primitive cell, 10.05 Å³ per atom, 6.68 g/cm³", "Neighbours: Tb has 18 B at 2.72 to 3.06 Å and 5 Tb (1 at 3.64 and 4 at 3.67 Å). B1 has 5 B (1 at 1.63 and 4 at 1.74 Å) and 4 Tb at 2.72 Å. B2 has 3 B (2 at 1.71 and 1 at 1.75 Å) and 6 Tb (4 at 2.85 and 2 at 3.06 Å). B3 has 5 B (1 at 1.71, 2 at 1.74 and 2 at 1.80 Å) and 4 Tb (2 at 2.73 and 2 at 2.82 Å).", "Formation energy: −0.639 eV per atom, from hcp Tb (space group P6_3/mmc, with weak ferromagnetic 5d moments in SCAN) and α-rhombohedral B (space group R-3m).", "Magnetism: no moments survive from a start with parallel spins. Tb's 4f moment is left out, since its 4f electrons are held in the core.", "Band gap (SCAN): none, so it is a metal. Its electrons could fill whole bands, but these overlap the next by at least 0.90 eV. The density of states at the Fermi level, averaged over about 0.1 eV, is 0.10 per eV per atom."]}, "run_times": {"this_calculation": ["VASP, SCAN single point, 2 runs (20 atoms): 92 s (24 k-points, spin-polarised, light settings) and 2.5 min (216 k-points) on 4 vCPUs (AMD EPYC).", "The learned potential PET-OMat, finite-difference Hessian to precondition DFT's relaxation, 2 runs (20 atoms): 13 to 15 s each on 4 vCPUs (AMD EPYC).", "VASP, SCAN relaxation, 2 runs (20 atoms, 3 steps): 2.1 min (90 k-points) and 3.3 min (216 k-points) on 16 vCPUs (AMD EPYC).", "VASP, SCAN single point with band energies (20 atoms, 216 k-points, bands at 69 k-points): 3.2 min on 16 vCPUs (AMD EPYC).", "Together these used 2.6 vCPU-hours."]}}